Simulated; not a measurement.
{"formula": "La8ZnIn2", "space_group": "C2/m", "property": "orbital make-up of the electronic states", "method": {"name": "r²SCAN, with Löwdin's projections of the states", "program": "our DFT code", "known_error": "In our tests on 61 crystals, our DFT code and VASP agreed within 0.05 eV on a centre and 1 point on a share nine times in ten, but another choice of orbitals often changes a share by 10 to 60% of itself, and typically moves a centre by 0.1 eV, or by 0.3 for an early metal's d and 0.7 for a metal's p."}, "notes": ["Our DFT code projects the states on free atoms' orbitals, made orthogonal by Löwdin's method, and our own script averages over energy, so counts and shares are approximate.", "A shell's centre is the mean energy of the middle 80% of its filled states, over all its element's atoms, and its marks are the means around their 10% and 90% points. Its count includes its share of the bonds, so a formally empty shell has one too.", "In our tests against measurement (in arXiv:1505.05245 and arXiv:2007.11150), r²SCAN put the d states of Zn and Cd 1.6 to 3.2 eV too high.", "Energies are from the Fermi level, and states are counted down to −12 eV, or −17 for La 5d, Zn 3d, In 5s and In 5p. A shell may have gaps between its marks, so its centre is a mean and needn't be a level. Weight in a distant band can pull a mark far out, and the centre too.", "Densities of states are of both spins, and are converged to about 5%, except beside narrow peaks and in dips. Those at the Fermi level are averaged over about 0.1 eV, so beside a steep edge they take in its tail.", "The rest of the states lies in shells that aren't named, such as most elements' outer s, or in no orbital, as between the atoms. Most metals' empty p shells aren't projected on, so their neighbours' counts and shares take in part of that weight.", "The d shell of La is wide enough to take in part of the neighbours' states, so its weight in the filled states and at the Fermi level can be too high.", "The f shell of La is empty in the free atom, so its count is mixed in from other states, and its weight in the filled states and at the Fermi level depends much on the projection.", "These states are calculated without spin–orbit coupling, which would split In 5p."], "structure": {"cell": {"a": 19.345, "b": 5.524, "c": 6.959, "beta": 105.62}, "sites": [["La", "4i", 0.0924, 0, 0.4479], ["La", "4i", 0.1558, 0, 0.9608], ["La", "4i", 0.2902, 0, 0.7425], ["La", "4i", 0.4928, 0, 0.225], ["Zn", "2a", 0, 0, 0], ["In", "4i", 0.3233, 0, 0.2911]], "relaxed_in": "r²SCAN", "starting_structure": "a calculated one from the Alexandria database"}, "values": {"filled_shells": {"La 5d": {"electrons_per_atom": 2.3, "centre_eV": -1.16, "lower_mark_eV": -3.5, "upper_mark_eV": -0.2}, "La 4f": {"electrons_per_atom": 0.1, "centre_eV": -0.77, "lower_mark_eV": -2.4, "upper_mark_eV": -0.1}, "Zn 3d": {"electrons_per_atom": 9.9, "centre_eV": -7.22, "lower_mark_eV": -7.3, "upper_mark_eV": -7.2}, "In 5s": {"electrons_per_atom": 1.1, "centre_eV": -5.38, "lower_mark_eV": -5.7, "upper_mark_eV": -4.8}, "In 5p": {"electrons_per_atom": 2.1, "centre_eV": -1.4, "lower_mark_eV": -2.1, "upper_mark_eV": -0.5}}, "states_at_the_fermi_level_per_eV_per_atom": 0.97, "mean_states_per_eV_per_atom_in_ranges_from_the_fermi_level": {"−1.5 to 0 eV": 1.1, "−0.3 to 0 eV": 0.97, "0 to 0.3 eV": 0.86, "0 to 1.5 eV": 1.57}, "shares_at_the_fermi_level_percent": {"La 5d": 74, "La 4f": 9, "In 5p": 5, "the rest": 11}, "states_at_the_fermi_level_per_eV_per_atom_of_its_element": {"La 5d": 1.0, "La 4f": 0.12, "Zn 3d": 0.017, "In 5s": 0.019, "In 5p": 0.26}}, "ground_state": {"method": "r²SCAN", "program": "our DFT code", "energy_above_hull_meV_per_atom": 26, "magnetic_order": "none"}, "notes_on_the_results": {"notes": ["Within 1.5 eV of the Fermi level the density of states, per eV and atom and averaged over about 0.1 eV, is highest (3.19) at the upper end of that range. Within 1.5 eV of the Fermi level it is lowest (0.77) at +0.15 eV."]}, "run_times": {"this_property": ["Our DFT code, r²SCAN single point with density of states (11 atoms, 294 k-points, 1,690-point k-mesh for the density of states): 2.4 min on 16 vCPUs (AMD EPYC)."]}}